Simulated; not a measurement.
{"series": "β-Hydride elimination from vinyl in M(vinyl)(NMe2)3, in the gas", "what_changes": "the central atom, M", "about": "These values are gathered from the members' own records, and the series may have further members that aren't given here. A pair of members is compared in the methods that have both. The methods disagree on it if two put it in opposite orders, each by more than any stated margin, and it's otherwise too close to tell if one is within that margin. Signs are counted likewise. A percentage is null where the mean size is within the margin. Agreement between methods doesn't show that they're right.", "quantities": [{"quantity": "the reaction's enthalpy at 298 K, in kJ/mol", "methods_and_checks": ["Single points, in Gaussian bases, on PBE0-D3(BJ) structures, with shared vibrational and spin–orbit terms. CCSD(T) is in a triple-zeta basis, with MP2's correction to quadruple zeta. A member may never have been made. The check that follows covers only the members that are marked as within it. On 16 measured enthalpies of reductive elimination (of H2, CH4, SiH4 or a halogen, mostly from groups 13 and 14), ωB97M-V is off by a mean of 11 kJ/mol (3.7%), and passes the marks that were set beforehand."], "members": [{"member": "Ti(vinyl)(NMe2)3", "ωB97M-V": 177.9, "PBE0-D3(BJ)": 201.1, "r²SCAN-D4": 194.2, "ωB97M(2)": 176.9, "CCSD(T)": 177.8}, {"member": "Zr(vinyl)(NMe2)3", "ωB97M-V": 176.9, "PBE0-D3(BJ)": 198.5, "r²SCAN-D4": 190.8, "ωB97M(2)": 174.4, "CCSD(T)": 173.9}, {"member": "Hf(vinyl)(NMe2)3", "ωB97M-V": 179.3, "PBE0-D3(BJ)": 199.9, "r²SCAN-D4": 192.4, "ωB97M(2)": 177.6, "CCSD(T)": 176.0}, {"member": "Si(vinyl)(NMe2)3", "ωB97M-V": 185.7, "PBE0-D3(BJ)": 203.7, "r²SCAN-D4": 195.0, "ωB97M(2)": 179.6, "CCSD(T)": 178.0}], "agreement": {"margin": 4.0, "all methods": {"on_each_member's_sign": {"agree": 4, "disagree": 0}, "on_each_pair's_order": {"agree": 1, "disagree": 0, "too_close_to_tell": 5}}, "PBE0-D3(BJ) against ωB97M-V": {"on_each_member's_sign": {"agree": 4, "disagree": 0}, "on_each_pair's_order": {"agree": 1, "disagree": 0, "too_close_to_tell": 5}, "mean_difference": 20.8, "mean_absolute_difference_as_percent_of_the_mean_size": 11.6, "mean_absolute_difference_in_changes_between_members_as_percent_of_their_mean_size": 59.7}, "r²SCAN-D4 against ωB97M-V": {"on_each_member's_sign": {"agree": 4, "disagree": 0}, "on_each_pair's_order": {"agree": 1, "disagree": 0, "too_close_to_tell": 5}, "mean_difference": 13.1, "mean_absolute_difference_as_percent_of_the_mean_size": 7.3, "mean_absolute_difference_in_changes_between_members_as_percent_of_their_mean_size": 78.4}, "ωB97M(2) against ωB97M-V": {"on_each_member's_sign": {"agree": 4, "disagree": 0}, "on_each_pair's_order": {"agree": 1, "disagree": 0, "too_close_to_tell": 5}, "mean_difference": -2.83, "mean_absolute_difference_as_percent_of_the_mean_size": 1.6, "mean_absolute_difference_in_changes_between_members_as_percent_of_their_mean_size": 57.9}, "CCSD(T) against ωB97M-V": {"on_each_member's_sign": {"agree": 4, "disagree": 0}, "on_each_pair's_order": {"agree": 1, "disagree": 0, "too_close_to_tell": 5}, "mean_difference": -3.52, "mean_absolute_difference_as_percent_of_the_mean_size": 2.0, "mean_absolute_difference_in_changes_between_members_as_percent_of_their_mean_size": 83.1}}}, {"quantity": "the saddle point's enthalpy over the separate reactants at 298 K, in kJ/mol", "methods_and_checks": ["Single points, in Gaussian bases, on PBE0-D3(BJ) structures, with shared vibrational and spin–orbit terms. CCSD(T) is in a triple-zeta basis, with MP2's correction to quadruple zeta. A member may never have been made. The check that follows covers only the members that are marked as within it. A check on 9 measured activation energies (of β-hydride elimination from alkyls of B, Al and Ga, and of the decay of SiH4, Si2H6 and GeH4) missed its marks, as only 5 gave a saddle in PBE0. With ωB97M-V added for such saddles, 9 of the same cases give one, and ωB97M-V is off by a mean of 10 kJ/mol (6.3%), and most on Si2H6, whose saddle lies under its products. Its changes between like molecules are 83% off, and too few are clear for a verdict."], "members": [{"member": "Ti(vinyl)(NMe2)3", "ωB97M-V": 202.7, "PBE0-D3(BJ)": 209.1, "r²SCAN-D4": 200.8, "ωB97M(2)": 198.0, "CCSD(T)": 198.4}, {"member": "Zr(vinyl)(NMe2)3", "ωB97M-V": 185.2, "PBE0-D3(BJ)": 191.7, "r²SCAN-D4": 184.8, "ωB97M(2)": 184.9, "CCSD(T)": 185.5}, {"member": "Hf(vinyl)(NMe2)3", "ωB97M-V": 195.2, "PBE0-D3(BJ)": 200.6, "r²SCAN-D4": 191.3, "ωB97M(2)": 193.4, "CCSD(T)": 195.6}, {"member": "Si(vinyl)(NMe2)3", "ωB97M-V": 365.1, "PBE0-D3(BJ)": 362.0, "r²SCAN-D4": 347.1, "ωB97M(2)": 369.4, "CCSD(T)": 369.9}], "agreement": {"margin": 4.0, "all methods": {"on_each_member's_sign": {"agree": 4, "disagree": 0}, "on_each_pair's_order": {"agree": 5, "disagree": 0, "too_close_to_tell": 1}}, "PBE0-D3(BJ) against ωB97M-V": {"on_each_member's_sign": {"agree": 4, "disagree": 0}, "on_each_pair's_order": {"agree": 6, "disagree": 0}, "mean_difference": 3.8, "mean_absolute_difference_as_percent_of_the_mean_size": 2.3, "mean_absolute_difference_in_changes_between_members_as_percent_of_their_mean_size": 5.4}, "r²SCAN-D4 against ωB97M-V": {"on_each_member's_sign": {"agree": 4, "disagree": 0}, "on_each_pair's_order": {"agree": 6, "disagree": 0}, "mean_difference": -6.05, "mean_absolute_difference_as_percent_of_the_mean_size": 2.6, "mean_absolute_difference_in_changes_between_members_as_percent_of_their_mean_size": 10.0}, "ωB97M(2) against ωB97M-V": {"on_each_member's_sign": {"agree": 4, "disagree": 0}, "on_each_pair's_order": {"agree": 6, "disagree": 0}, "mean_difference": -0.625, "mean_absolute_difference_as_percent_of_the_mean_size": 1.2, "mean_absolute_difference_in_changes_between_members_as_percent_of_their_mean_size": 5.2}, "CCSD(T) against ωB97M-V": {"on_each_member's_sign": {"agree": 4, "disagree": 0}, "on_each_pair's_order": {"agree": 5, "disagree": 0, "too_close_to_tell": 1}, "mean_difference": 0.3, "mean_absolute_difference_as_percent_of_the_mean_size": 1.0, "mean_absolute_difference_in_changes_between_members_as_percent_of_their_mean_size": 5.0}}}]}